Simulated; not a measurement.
{"series": "on α-cristobalite SiO₂(101) with 4.9 single silanols per nm²: first M(iPr-amd)₂ binds at O–H and loses iPr-amd as HiPr-amd; and in this step HCOOH replaces the grafted group's iPr-amd with O₂CH, releasing HiPr-amd", "what_changes": "the central atom M", "about": "These values are gathered from the members' own records, and the series may have further members that aren't given here. A pair of members is compared in the methods that have both. The methods disagree on it if two put it in opposite orders, each by more than any stated margin, and it's otherwise too close to tell if one is within that margin. Signs are counted likewise. A percentage is null where the mean size is within the margin. Agreement between methods doesn't show that they're right.", "quantities": [{"quantity": "the barrier from the lowest earlier minimum on the surface to the saddle, in eV", "methods_and_checks": ["Plane-wave PAW DFT on slabs in the DFT code, with no zero-point terms. A learned potential proposed the structures, r²SCAN+rVV10 converged them, and any other method is a single point on those. This sort of step missed our check against measurements. Against 4 measured apparent activation energies, of silanes with silica's OH and of water with Al–CH₃, with zero-point terms added, r²SCAN+rVV10 was off by 0.27 eV on average (31% of their mean size), and too low in 2. On the same structures the error was 0.26 eV (30%) in HSE06-D3(BJ), 0.28 eV (33%) in rev-vdW-DF2, 0.48 eV (56%) in RPBE. Of 5 differences over 0.3 eV between those cases, r²SCAN+rVV10 had the right sign in 3, and was off by 0.45 eV (55%) on average. One reference was measured in supercritical CO₂, and one is our slope through two measured rates. No barrier of a metal precursor, or on a nitride, was checked. As a rough test of energies, one molecule's ligand exchanges in r²SCAN+rVV10 released this share of a whole cycle's measured heat, which includes the film's condensation: 72% for Al₂O₃. RPBE has no dispersion term, so can put a state that dispersion binds, as it does a large adsorbed molecule, far too high. The methods' agreement is therefore also counted without it."], "members": [{"member": "Co", "note": "Its own record lists a doubt. Its path was built on a form of the surface that lies above the prepared one, by 0.41 eV in r²SCAN+rVV10.", "r²SCAN+rVV10": 0.16, "HSE06-D3(BJ)": 0.17, "rev-vdW-DF2": 0.18, "RPBE": 0.14, "ωB97M-V": 0.1}, {"member": "Fe", "note": "Its own record lists a doubt.", "r²SCAN+rVV10": 0.12, "HSE06-D3(BJ)": 0.12, "rev-vdW-DF2": 0.13, "RPBE": 0.08, "ωB97M-V": 0.06}, {"member": "Mn", "note": "A path with no barrier was found."}, {"member": "Ni", "note": "No saddle was found, and the barrier is unknown."}], "agreement": {"margin": 0.03, "all methods but RPBE": {"on_each_member's_sign": {"agree": 2, "disagree": 0}, "on_each_pair's_order": {"agree": 1, "disagree": 0}}, "all methods": {"on_each_member's_sign": {"agree": 2, "disagree": 0}, "on_each_pair's_order": {"agree": 1, "disagree": 0}}, "HSE06-D3(BJ) against r²SCAN+rVV10": {"on_each_member's_sign": {"agree": 2, "disagree": 0}, "on_each_pair's_order": {"agree": 1, "disagree": 0}, "mean_difference": 0.005, "mean_absolute_difference_as_percent_of_the_mean_size": 3.6, "mean_absolute_difference_in_changes_between_members_as_percent_of_their_mean_size": 25.0}, "rev-vdW-DF2 against r²SCAN+rVV10": {"on_each_member's_sign": {"agree": 2, "disagree": 0}, "on_each_pair's_order": {"agree": 1, "disagree": 0}, "mean_difference": 0.015, "mean_absolute_difference_as_percent_of_the_mean_size": 10.7, "mean_absolute_difference_in_changes_between_members_as_percent_of_their_mean_size": 25.0}, "ωB97M-V against r²SCAN+rVV10": {"on_each_member's_sign": {"agree": 2, "disagree": 0}, "on_each_pair's_order": {"agree": 1, "disagree": 0}, "mean_difference": -0.06, "mean_absolute_difference_as_percent_of_the_mean_size": 42.9, "mean_absolute_difference_in_changes_between_members_as_percent_of_their_mean_size": 0.0}, "RPBE against r²SCAN+rVV10": {"on_each_member's_sign": {"agree": 2, "disagree": 0}, "on_each_pair's_order": {"agree": 1, "disagree": 0}, "mean_difference": -0.03, "mean_absolute_difference_as_percent_of_the_mean_size": 21.4, "mean_absolute_difference_in_changes_between_members_as_percent_of_their_mean_size": 50.0}}}, {"quantity": "the largest rise on the whole way from the reactants to the products, any desorption included, in eV", "methods_and_checks": ["Plane-wave PAW DFT on slabs in the DFT code, with no zero-point terms. A learned potential proposed the structures, r²SCAN+rVV10 converged them, and any other method is a single point on those. This sort of step missed our check against measurements. Against 4 measured apparent activation energies, of silanes with silica's OH and of water with Al–CH₃, with zero-point terms added, r²SCAN+rVV10 was off by 0.27 eV on average (31% of their mean size), and too low in 2. On the same structures the error was 0.26 eV (30%) in HSE06-D3(BJ), 0.28 eV (33%) in rev-vdW-DF2, 0.48 eV (56%) in RPBE. Of 5 differences over 0.3 eV between those cases, r²SCAN+rVV10 had the right sign in 3, and was off by 0.45 eV (55%) on average. One reference was measured in supercritical CO₂, and one is our slope through two measured rates. No barrier of a metal precursor, or on a nitride, was checked. As a rough test of energies, one molecule's ligand exchanges in r²SCAN+rVV10 released this share of a whole cycle's measured heat, which includes the film's condensation: 72% for Al₂O₃. RPBE has no dispersion term, so can put a state that dispersion binds, as it does a large adsorbed molecule, far too high. The methods' agreement is therefore also counted without it."], "members": [{"member": "Co", "note": "Its own record lists a doubt. Its path was built on a form of the surface that lies above the prepared one, by 0.41 eV in r²SCAN+rVV10.", "r²SCAN+rVV10": 1.74, "HSE06-D3(BJ)": 1.65, "rev-vdW-DF2": 1.64, "RPBE": 0.36, "ωB97M-V": 1.67}, {"member": "Fe", "note": "Its own record lists a doubt.", "r²SCAN+rVV10": 1.29, "HSE06-D3(BJ)": 1.34, "rev-vdW-DF2": 1.2, "RPBE": 0.08, "ωB97M-V": 1.35}, {"member": "Mn", "note": "A path with no barrier was found. The rise from the adsorbed complex is unknown."}, {"member": "Ni", "note": "No saddle was found, and the barrier is unknown."}], "agreement": {"margin": 0.03, "all methods but RPBE": {"on_each_member's_sign": {"agree": 2, "disagree": 0}, "on_each_pair's_order": {"agree": 1, "disagree": 0}}, "all methods": {"on_each_member's_sign": {"agree": 2, "disagree": 0}, "on_each_pair's_order": {"agree": 1, "disagree": 0}}, "HSE06-D3(BJ) against r²SCAN+rVV10": {"on_each_member's_sign": {"agree": 2, "disagree": 0}, "on_each_pair's_order": {"agree": 1, "disagree": 0}, "mean_difference": -0.02, "mean_absolute_difference_as_percent_of_the_mean_size": 4.6, "mean_absolute_difference_in_changes_between_members_as_percent_of_their_mean_size": 31.1}, "rev-vdW-DF2 against r²SCAN+rVV10": {"on_each_member's_sign": {"agree": 2, "disagree": 0}, "on_each_pair's_order": {"agree": 1, "disagree": 0}, "mean_difference": -0.095, "mean_absolute_difference_as_percent_of_the_mean_size": 6.3, "mean_absolute_difference_in_changes_between_members_as_percent_of_their_mean_size": 2.2}, "ωB97M-V against r²SCAN+rVV10": {"on_each_member's_sign": {"agree": 2, "disagree": 0}, "on_each_pair's_order": {"agree": 1, "disagree": 0}, "mean_difference": -0.005, "mean_absolute_difference_as_percent_of_the_mean_size": 4.3, "mean_absolute_difference_in_changes_between_members_as_percent_of_their_mean_size": 28.9}, "RPBE against r²SCAN+rVV10": {"on_each_member's_sign": {"agree": 2, "disagree": 0}, "on_each_pair's_order": {"agree": 1, "disagree": 0}, "mean_difference": -1.29, "mean_absolute_difference_as_percent_of_the_mean_size": 85.5, "mean_absolute_difference_in_changes_between_members_as_percent_of_their_mean_size": 37.8}}}, {"quantity": "the saddle's energy from the gas, in eV", "methods_and_checks": ["Plane-wave PAW DFT on slabs in the DFT code, with no zero-point terms. A learned potential proposed the structures, r²SCAN+rVV10 converged them, and any other method is a single point on those. This sort of step missed our check against measurements. Against 4 measured apparent activation energies, of silanes with silica's OH and of water with Al–CH₃, with zero-point terms added, r²SCAN+rVV10 was off by 0.27 eV on average (31% of their mean size), and too low in 2. On the same structures the error was 0.26 eV (30%) in HSE06-D3(BJ), 0.28 eV (33%) in rev-vdW-DF2, 0.48 eV (56%) in RPBE. Of 5 differences over 0.3 eV between those cases, r²SCAN+rVV10 had the right sign in 3, and was off by 0.45 eV (55%) on average. One reference was measured in supercritical CO₂, and one is our slope through two measured rates. No barrier of a metal precursor, or on a nitride, was checked. As a rough test of energies, one molecule's ligand exchanges in r²SCAN+rVV10 released this share of a whole cycle's measured heat, which includes the film's condensation: 72% for Al₂O₃. RPBE has no dispersion term, so can put a state that dispersion binds, as it does a large adsorbed molecule, far too high. The methods' agreement is therefore also counted without it."], "members": [{"member": "Co", "note": "Its own record lists a doubt. Its path was built on a form of the surface that lies above the prepared one, by 0.41 eV in r²SCAN+rVV10.", "r²SCAN+rVV10": -0.59, "HSE06-D3(BJ)": -0.54, "rev-vdW-DF2": -0.5, "RPBE": -0.06, "ωB97M-V": -0.53}, {"member": "Fe", "note": "Its own record lists a doubt.", "r²SCAN+rVV10": -0.64, "HSE06-D3(BJ)": -0.6, "rev-vdW-DF2": -0.54, "RPBE": -0.11, "ωB97M-V": -0.58}, {"member": "Mn", "note": "A path with no barrier was found."}, {"member": "Ni", "note": "No saddle was found, and the barrier is unknown."}], "agreement": {"margin": 0.03, "all methods but RPBE": {"on_each_member's_sign": {"agree": 2, "disagree": 0}, "on_each_pair's_order": {"agree": 1, "disagree": 0}}, "all methods": {"on_each_member's_sign": {"agree": 2, "disagree": 0}, "on_each_pair's_order": {"agree": 1, "disagree": 0}}, "HSE06-D3(BJ) against r²SCAN+rVV10": {"on_each_member's_sign": {"agree": 2, "disagree": 0}, "on_each_pair's_order": {"agree": 1, "disagree": 0}, "mean_difference": 0.045, "mean_absolute_difference_as_percent_of_the_mean_size": 7.3, "mean_absolute_difference_in_changes_between_members_as_percent_of_their_mean_size": 20.0}, "rev-vdW-DF2 against r²SCAN+rVV10": {"on_each_member's_sign": {"agree": 2, "disagree": 0}, "on_each_pair's_order": {"agree": 1, "disagree": 0}, "mean_difference": 0.095, "mean_absolute_difference_as_percent_of_the_mean_size": 15.4, "mean_absolute_difference_in_changes_between_members_as_percent_of_their_mean_size": 20.0}, "ωB97M-V against r²SCAN+rVV10": {"on_each_member's_sign": {"agree": 2, "disagree": 0}, "on_each_pair's_order": {"agree": 1, "disagree": 0}, "mean_difference": 0.06, "mean_absolute_difference_as_percent_of_the_mean_size": 9.8, "mean_absolute_difference_in_changes_between_members_as_percent_of_their_mean_size": 0.0}, "RPBE against r²SCAN+rVV10": {"on_each_member's_sign": {"agree": 2, "disagree": 0}, "on_each_pair's_order": {"agree": 1, "disagree": 0}, "mean_difference": 0.53, "mean_absolute_difference_as_percent_of_the_mean_size": 86.2, "mean_absolute_difference_in_changes_between_members_as_percent_of_their_mean_size": 0.0}}}, {"quantity": "the adsorption energy, in eV", "methods_and_checks": ["Plane-wave PAW DFT on slabs in the DFT code, with no zero-point terms. A learned potential proposed the structures, r²SCAN+rVV10 converged them, and any other method is a single point on those. This sort of step missed our check against measurements. Against 4 measured apparent activation energies, of silanes with silica's OH and of water with Al–CH₃, with zero-point terms added, r²SCAN+rVV10 was off by 0.27 eV on average (31% of their mean size), and too low in 2. On the same structures the error was 0.26 eV (30%) in HSE06-D3(BJ), 0.28 eV (33%) in rev-vdW-DF2, 0.48 eV (56%) in RPBE. Of 5 differences over 0.3 eV between those cases, r²SCAN+rVV10 had the right sign in 3, and was off by 0.45 eV (55%) on average. One reference was measured in supercritical CO₂, and one is our slope through two measured rates. No barrier of a metal precursor, or on a nitride, was checked. As a rough test of energies, one molecule's ligand exchanges in r²SCAN+rVV10 released this share of a whole cycle's measured heat, which includes the film's condensation: 72% for Al₂O₃. RPBE has no dispersion term, so can put a state that dispersion binds, as it does a large adsorbed molecule, far too high. The methods' agreement is therefore also counted without it."], "members": [{"member": "Co", "note": "Its own record lists a doubt. Its path was built on a form of the surface that lies above the prepared one, by 0.41 eV in r²SCAN+rVV10.", "r²SCAN+rVV10": -0.75, "HSE06-D3(BJ)": -0.71, "rev-vdW-DF2": -0.68, "RPBE": -0.2, "ωB97M-V": -0.64}, {"member": "Fe", "note": "Its own record lists a doubt.", "r²SCAN+rVV10": -0.76, "HSE06-D3(BJ)": -0.72, "rev-vdW-DF2": -0.68, "RPBE": -0.19, "ωB97M-V": -0.63}, {"member": "Mn", "r²SCAN+rVV10": -0.78, "HSE06-D3(BJ)": -0.67, "rev-vdW-DF2": -0.6, "RPBE": -0.12, "ωB97M-V": -0.74}, {"member": "Ni", "note": "Its own record lists a doubt. ", "r²SCAN+rVV10": -0.93, "HSE06-D3(BJ)": -0.64, "rev-vdW-DF2": -1.39, "RPBE": -0.21, "ωB97M-V": -0.69}], "agreement": {"margin": 0.03, "all methods but RPBE": {"on_each_member's_sign": {"agree": 4, "disagree": 0}, "on_each_pair's_order": {"agree": 0, "disagree": 5, "too_close_to_tell": 1}}, "all methods": {"on_each_member's_sign": {"agree": 4, "disagree": 0}, "on_each_pair's_order": {"agree": 0, "disagree": 5, "too_close_to_tell": 1}}, "HSE06-D3(BJ) against r²SCAN+rVV10": {"on_each_member's_sign": {"agree": 4, "disagree": 0}, "on_each_pair's_order": {"agree": 0, "disagree": 2, "too_close_to_tell": 4}, "mean_difference": 0.12, "mean_absolute_difference_as_percent_of_the_mean_size": 14.9, "mean_absolute_difference_in_changes_between_members_as_percent_of_their_mean_size": 146.4}, "rev-vdW-DF2 against r²SCAN+rVV10": {"on_each_member's_sign": {"agree": 4, "disagree": 0}, "on_each_pair's_order": {"agree": 3, "disagree": 0, "too_close_to_tell": 3}, "mean_difference": -0.0325, "mean_absolute_difference_as_percent_of_the_mean_size": 24.5, "mean_absolute_difference_in_changes_between_members_as_percent_of_their_mean_size": 344.6}, "ωB97M-V against r²SCAN+rVV10": {"on_each_member's_sign": {"agree": 4, "disagree": 0}, "on_each_pair's_order": {"agree": 2, "disagree": 1, "too_close_to_tell": 3}, "mean_difference": 0.13, "mean_absolute_difference_as_percent_of_the_mean_size": 16.1, "mean_absolute_difference_in_changes_between_members_as_percent_of_their_mean_size": 110.7}, "RPBE against r²SCAN+rVV10": {"on_each_member's_sign": {"agree": 4, "disagree": 0}, "on_each_pair's_order": {"agree": 1, "disagree": 0, "too_close_to_tell": 5}, "mean_difference": 0.625, "mean_absolute_difference_as_percent_of_the_mean_size": 77.6, "mean_absolute_difference_in_changes_between_members_as_percent_of_their_mean_size": 107.1}}}, {"quantity": "the reaction energy, in eV", "methods_and_checks": ["Plane-wave PAW DFT on slabs in the DFT code, with no zero-point terms. A learned potential proposed the structures, r²SCAN+rVV10 converged them, and any other method is a single point on those. This sort of step missed our check against measurements. Against 4 measured apparent activation energies, of silanes with silica's OH and of water with Al–CH₃, with zero-point terms added, r²SCAN+rVV10 was off by 0.27 eV on average (31% of their mean size), and too low in 2. On the same structures the error was 0.26 eV (30%) in HSE06-D3(BJ), 0.28 eV (33%) in rev-vdW-DF2, 0.48 eV (56%) in RPBE. Of 5 differences over 0.3 eV between those cases, r²SCAN+rVV10 had the right sign in 3, and was off by 0.45 eV (55%) on average. One reference was measured in supercritical CO₂, and one is our slope through two measured rates. No barrier of a metal precursor, or on a nitride, was checked. As a rough test of energies, one molecule's ligand exchanges in r²SCAN+rVV10 released this share of a whole cycle's measured heat, which includes the film's condensation: 72% for Al₂O₃. RPBE has no dispersion term, so can put a state that dispersion binds, as it does a large adsorbed molecule, far too high. The methods' agreement is therefore also counted without it."], "members": [{"member": "Co", "note": "Its own record lists a doubt. Its path was built on a form of the surface that lies above the prepared one, by 0.41 eV in r²SCAN+rVV10.", "r²SCAN+rVV10": 0.04, "HSE06-D3(BJ)": 0.06, "rev-vdW-DF2": 0.09, "RPBE": -0.63, "ωB97M-V": 0.02}, {"member": "Fe", "note": "Its own record lists a doubt.", "r²SCAN+rVV10": -0.09, "HSE06-D3(BJ)": -0.06, "rev-vdW-DF2": -0.06, "RPBE": -0.78, "ωB97M-V": -0.1}, {"member": "Mn", "note": "In RPBE another of its products lies lower.", "r²SCAN+rVV10": -0.21, "HSE06-D3(BJ)": -0.14, "rev-vdW-DF2": -0.13, "RPBE": -0.65, "ωB97M-V": -0.2}, {"member": "Ni", "note": "Its own record lists a doubt. ", "r²SCAN+rVV10": 0.04, "HSE06-D3(BJ)": 0.12, "rev-vdW-DF2": 0.1, "RPBE": -0.5, "ωB97M-V": 0.03}], "agreement": {"margin": 0.03, "all methods but RPBE": {"on_each_member's_sign": {"agree": 2, "disagree": 0, "too_close_to_tell": 2}, "on_each_pair's_order": {"agree": 5, "disagree": 0, "too_close_to_tell": 1}}, "all methods": {"on_each_member's_sign": {"agree": 2, "disagree": 2}, "on_each_pair's_order": {"agree": 3, "disagree": 1, "too_close_to_tell": 2}}, "HSE06-D3(BJ) against r²SCAN+rVV10": {"on_each_member's_sign": {"agree": 4, "disagree": 0}, "on_each_pair's_order": {"agree": 5, "disagree": 0, "too_close_to_tell": 1}, "mean_difference": 0.05, "mean_absolute_difference_as_percent_of_the_mean_size": 52.6, "mean_absolute_difference_in_changes_between_members_as_percent_of_their_mean_size": 25.0}, "rev-vdW-DF2 against r²SCAN+rVV10": {"on_each_member's_sign": {"agree": 4, "disagree": 0}, "on_each_pair's_order": {"agree": 5, "disagree": 0, "too_close_to_tell": 1}, "mean_difference": 0.055, "mean_absolute_difference_as_percent_of_the_mean_size": 57.9, "mean_absolute_difference_in_changes_between_members_as_percent_of_their_mean_size": 18.2}, "ωB97M-V against r²SCAN+rVV10": {"on_each_member's_sign": {"agree": 2, "disagree": 0, "too_close_to_tell": 2}, "on_each_pair's_order": {"agree": 5, "disagree": 0, "too_close_to_tell": 1}, "mean_difference": -0.0075, "mean_absolute_difference_as_percent_of_the_mean_size": 13.2, "mean_absolute_difference_in_changes_between_members_as_percent_of_their_mean_size": 10.2}, "RPBE against r²SCAN+rVV10": {"on_each_member's_sign": {"agree": 2, "disagree": 2}, "on_each_pair's_order": {"agree": 3, "disagree": 1, "too_close_to_tell": 2}, "mean_difference": -0.585, "mean_absolute_difference_as_percent_of_the_mean_size": 615.8, "mean_absolute_difference_in_changes_between_members_as_percent_of_their_mean_size": 100.0}}}]}